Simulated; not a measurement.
{"formula": "Na2Li(NH2)3", "space_group": "P4_2/m", "property": "point defect", "of": {"defect": "Si on N's site", "site": ["N", "8k", 0.2015, 0.7236, 0.3389]}, "method": {"name": "r²SCAN supercell at one k-point, searched from several starting structures in PBEsol, corrected for its size, and set against HSE06's band edges", "program": "VASP 6.6.1, with our DFT code for the band edges and the permittivity, and pydefect 0.10.1 for the correction", "known_error": "Twenty-four acceptors' levels were 0.26 eV from measured ones on average, and mostly too deep; formation energies were 0.5 eV off for Schottky and Frenkel pairs, nearly all in halides, and a like calculation of neutral oxygen vacancies was 0.8 eV off."}, "notes": ["The remaining notes are on the crystal's structure and ground state.", "The gap in r²SCAN is typically 20 to 30% too narrow, by our tests."], "caution": "Some of these results are doubtful; see the notes after them.", "structure": {"cell": {"a": 6.2, "c": 10.866}, "sites": [["Na", "2a", 0, 0, 0], ["Na", "2f", 0.5, 0.5, 0.25], ["Na", "4i", 0, 0.5, 0.1425], ["Li", "4j", 0.3578, 0.3473, 0], ["N", "4j", 0.2742, 0.6607, 0], ["N", "8k", 0.2015, 0.7236, 0.3389], ["H", "8k", 0.0557, 0.6554, 0.3586], ["H", "8k", 0.1652, 0.1627, 0.2266], ["H", "8k", 0.2432, 0.3082, 0.4263]], "relaxed_in": "r²SCAN", "starting_structure": "a calculated one from the Materials Project"}, "values": {"stable_charges": null, "transition_levels": null, "formation_energy_with_fermi_level_at_valence_band_top_eV": null, "formation_energy_with_fermi_level_in_mid_gap_eV": null}, "ground_state": {"method": "r²SCAN", "program": "our DFT code", "energy_above_hull_meV_per_atom": 0, "magnetic_order": "none"}, "notes_on_the_results": {"notes": ["Charges from +3 to −1 were calculated, in a supercell of 96 atoms whose images lie 8.8 Å apart. There, at one mean-value k-point, away from Γ, VASP relaxed 19 defect structures with PBEsol, and then, with r²SCAN, the best at each charge that the defect held. A relaxation stops, often at its first step in the second functional, once it is predicted to gain under 4 meV more in the first or 8 meV in the second, and that gain is counted. One that runs out of steps may have up to 50 meV left. The size correction (after Kumagai and Oba) uses a static permittivity of 14.7 to 16.1 by axis. Of two sites it is on the one that is lowest at a charge of −1, by 0.41 eV in PBEsol. Its other charges were started only there, and on another site its levels may differ.", "The band edges are HSE06's, by our DFT code, 4.0 eV apart. Aligned by the mean electrostatic potential, HSE06's valence-band top lies 0.65 eV below r²SCAN's, and its conduction-band bottom 0.21 eV above r²SCAN's, whose gap is 3.13 eV with the supercell's settings. Unless it is said below, a deep level stays put while those edges move, so its depth changes by that edge's shift.", "The defect's levels aren't settled, since at a charge of +3 the whole cell rearranged.", "The study goes on without counting those runs of the defect, so none of the numbers below is settled. As the Fermi level rises through the gap, the defect's charge goes from +3 to +1, then −1. (+3/+1) lies 2.41 eV above the valence-band top and 1.57 eV below the conduction-band bottom. It takes more than one electron at once (negative U), and there the charge +2 lies 0.54 eV higher. (+1/−1) lies 2.77 eV above the valence-band top and 1.22 eV below the conduction-band bottom. It takes more than one electron at once, but there the charge 0 lies 0.02 eV higher, so near that a negative U isn't shown.", "At a charge of −1, it has 2 H at 1.52 Å, where N had 2 H at 1.02 Å, and lies 0.3 Å off the site, and 2 H atoms have moved 0.9 to 1.1 Å off their sites. At a charge of +1, it has 2 H at 1.51 Å, where N had 2 H at 1.02 Å, and lies 0.9 Å off the site, and 3 H atoms have moved 1.1 to 1.4 Å off their sites. At a charge of +3, it has 2 H at 1.50 Å and 2 N at 1.67 to 1.75 Å, where N had 2 H at 1.02 Å, and lies 1.7 Å off the site, and one H atom has moved 2.5 Å off its site.", "Formation energy, not settled: 2.29 eV with the Fermi level in mid-gap (−3.69 eV at the valence-band top and 2.70 eV at the conduction-band bottom), with chemical potentials, counted from the elements at 0 K, of −1.93 eV for Si and −1.02 eV for N, in equilibrium with solid NH₃ from the Materials Project, solid NaH from the Materials Project, solid LiNH₂ from the Materials Project and solid LiSi₂N₃ from the Materials Project. By these energies the crystal can't form from H₂ and N₂ at 1000 K and 1 bar (−0.71 eV for H and −1.03 eV for N), so the growth that needs the least of those gases is taken, whether or not it is the best. Where the energy is below zero, the defect would form until it had moved the Fermi level.", "At a charge of −1 the defect can capture a hole from the valence-band top, which frees 2.75 eV. Its luminescence isn't settled, since its levels aren't, so these numbers are only for information. The atoms then move, by 2.2 amu^½ Å in mass-weighted distance, and give 1.02 eV to phonons, so the emission peaks at 1.73 eV. Of that relaxation, 0.62 eV is the correction for the cell's size, mostly for the ions' polarisation beyond it. The motion and its forces are only those within the cell. By the forces that set off that motion, the phonons' mean energy is 65 meV, and so the Huang–Rhys factor is 16. That makes the band 0.61 eV wide at half its height in the cold, and 0.66 eV at 300 K. The two states' parabolas cross 0.73 eV up, which is the classical barrier to capture without light. Any error in HSE06's gap passes into these energies. This capture is at the level (0/−1), 2.75 eV above the valence-band top and 1.23 eV below the conduction-band bottom. That isn't among the levels above, since the state at a charge of 0 misses being stable by 0.02 eV where it comes nearest. In that state, with one unpaired electron and 64% of the atoms' spin on one Si, it has 2 H at 1.51 Å, where N had 2 H at 1.02 Å, and lies 0.3 Å off the site, and 2 H atoms have moved 1.0 Å off their sites.", "At a charge of +3 at least one starting structure didn't settle, or rearranged the whole cell, and is left out.", "These further numbers aren't settled. Another state at a charge of +3 isn't counted, since the whole cell rearranged. If it is counted, then by r²SCAN's own states, at +3, +2, +1, 0 and −1, (+3/+1) lies 1.38 eV below the conduction-band bottom. The formation energy in mid-gap is then 1.89 eV, under the conditions of growth that favour the defect most.", "No charge more positive than +3 was calculated, though it may reach one, so a level may be missing, and the formation energy too high. Only the nearest neighbours are listed, so longer bonds may be left out."]}, "run_times": {"this_property": ["Our DFT code, r²SCAN single point (48 atoms, 36 k-points): 14 s on 4 vCPUs (Intel Xeon).", "Our DFT code, HSE06 single point with band energies (48 atoms, 18 k-points, bands at 1 k-point): 89 s on 16 vCPUs (Intel Xeon).", "Our DFT code, r²SCAN single point with band energies (48 atoms, 75 k-points, bands at 4 k-points): 7 s on 16 vCPUs (Intel Xeon).", "Our DFT code, r²SCAN DFPT Γ-point phonons, permittivity and Born charges with their ground state (48 atoms, 36 k-points, further k-points of its own for the field's response): 76 s on 16 vCPUs (AMD EPYC).", "pydefect, finite-size charge corrections, 23 runs: 2 to 4 s each on 4 vCPUs, summing to 58 s.", "Its runs, timed or not, include those on the perfect crystal, and any on an element, but not those behind its hull of competing phases."]}}